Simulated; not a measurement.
{"formula": "Sr5Ca3Co6Fe2O24", "space_group": "P1", "property": "band gap", "method": {"name": "HSE06, without phonons or spin–orbit coupling", "program": "dft", "known_error": "In our tests HSE06 and r²SCAN disagreed on which magnets are half-metals, as on Co₂MnSi and Co₂FeSi, and we have no test of one spin's gap against measurement."}, "notes": ["HSE06 exaggerates a metal's splitting of the spins, and can make a half-metal of one that really has no such gap, or no moments.", "The calculation keeps the crystal's symmetry, so it could miss a gap that needs orbitals or charges to order, or atoms to pair.", "The remaining notes are on the crystal's structure and ground state.", "r²SCAN+U can choose the wrong magnetic order, or give one to a crystal that really has none.", "With a U, an order of the d orbitals can distort a crystal far more than it really does."], "caution": "The crystal's structure or ground state is in some doubt; see the notes after the results.", "structure": {"cell": {"a": 7.638, "b": 7.644, "c": 7.653, "alpha": 90.01, "beta": 90.49, "gamma": 90.03}, "sites": [["Sr", "1a", 0, 0, 0], ["Sr", "1a", 0.0003, 0.4976, 0.4997], ["Sr", "1a", 0.0028, 0.4982, 0.9924], ["Sr", "1a", 0.4974, 0.4948, 0.4829], ["Sr", "1a", 0.9994, 0.0012, 0.4991], ["Ca", "1a", 0.4932, 0.9994, 0.4818], ["Ca", "1a", 0.4953, 0.4835, 0.9729], ["Ca", "1a", 0.4965, 0.9949, 0.9733], ["Co", "1a", 0.2517, 0.2462, 0.2382], ["Co", "1a", 0.2521, 0.7493, 0.2379], ["Co", "1a", 0.2528, 0.2449, 0.7398], ["Co", "1a", 0.2533, 0.7485, 0.741], ["Co", "1a", 0.7445, 0.2465, 0.2388], ["Co", "1a", 0.7448, 0.7485, 0.2393], ["Fe", "1a", 0.7463, 0.2451, 0.7399], ["Fe", "1a", 0.7464, 0.747, 0.7415], ["O", "1a", 0.0176, 0.7242, 0.24], ["O", "1a", 0.019, 0.2702, 0.2292], ["O", "1a", 0.2225, 0.9973, 0.2686], ["O", "1a", 0.229, 0.4961, 0.7666], ["O", "1a", 0.2381, 0.2662, 0.508], ["O", "1a", 0.2521, 0.7279, 0.5099], ["O", "1a", 0.254, 0.7756, 0.9718], ["O", "1a", 0.2699, 0.2196, 0.9732], ["O", "1a", 0.2875, 0.4985, 0.206], ["O", "1a", 0.2942, 0.9971, 0.714], ["O", "1a", 0.4818, 0.2172, 0.2555], ["O", "1a", 0.4834, 0.7835, 0.2425], ["O", "1a", 0.504, 0.2773, 0.7286], ["O", "1a", 0.5074, 0.7135, 0.7498], ["O", "1a", 0.712, 0.9926, 0.7267], ["O", "1a", 0.724, 0.2306, 0.9834], ["O", "1a", 0.7241, 0.4813, 0.224], ["O", "1a", 0.7451, 0.7394, 0.4746], ["O", "1a", 0.7447, 0.7596, 0.0056], ["O", "1a", 0.7588, 0.2569, 0.496], ["O", "1a", 0.767, 0.0128, 0.2508], ["O", "1a", 0.7709, 0.4994, 0.7514], ["O", "1a", 0.9894, 0.7717, 0.7422], ["O", "1a", 0.9926, 0.222, 0.756]], "relaxed_in": "r²SCAN+U (U = 2.3 eV on Co and 2.5 eV on Fe)", "starting_structure": "a calculated one from the Materials Project"}, "values": {"band_gap_eV": 0.0, "gap_of_one_spin_eV": 1.88, "sizes_of_the_largest_moments_within_atomic_spheres_μB": {"Fe": 3.4, "Co": 2.73, "O": 0.22}}, "ground_state": {"method": "r²SCAN+U", "program": "dft", "energy_above_hull_meV_per_atom": 76, "band_gap_eV": 0.0, "magnetic_order": "ferromagnetic"}, "notes_on_the_results": {"notes": ["It is a half-metal in HSE06: the minority spin has a gap of 1.88 eV, with the Fermi level about 0.7 eV above the gap's lower edge.", "In r²SCAN+U it is a half-metal too.", "The remaining notes are on the crystal's structure and ground state.", "The crystal's relaxation began in space group Pm with 40 atoms in the primitive cell, and didn't keep that symmetry.", "The crystal comes out as a metal with its U, which suits insulators: a U favours moments, and an order of charges or orbitals that would open a gap can be missed."]}, "run_times": {"this_property": ["HSE06 single point with band energies, 2 runs (40 atoms, 36 k-points, bands at 8 k-points, spin-polarised): 3.9 to 6.0 min each on 32 vCPUs.", "PBEsol+U single point, 7 runs (40 atoms, 8 k-points, spin-polarised): 30 to 61 s each on 4 vCPUs (Intel Xeon), summing to 5.6 min.", "PBEsol+U search for the lowest filling of the orbitals (40 atoms, 8 k-points, spin-polarised, light settings): 13 min on 16 vCPUs (Intel Xeon).", "Together these used 9.1 vCPU-hours."]}}